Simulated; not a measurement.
{"film": "amorphous Ga–Zn oxide (Ga:Zn = 5:1)", "defect": "one N in place of an O", "series": "N atoms in place of O in amorphous Ga–Zn oxide (Ga:Zn = 5:1), from site to site", "method": "Plane-wave PAW DFT in our DFT code, at the one k-point (¼, ¼, ¼) and at the film's own fixed lattice. r²SCAN found the structures, with the middle of a smooth cutoff at 330 eV in the searches and then at 540 eV. HSE06, DD-PBE0 and HISS are single points at those structures, at 510 eV. DD-PBE0 has 1/ε∞ = 0.309 of exact exchange, by the film's calculated ε∞, and HISS is a double range-separated hybrid. An even number of electrons was relaxed without spin, and then tested for a lower magnetic state in r²SCAN, but not in the hybrids. \"HSE06, relaxed\" is no single point, but has each structure converged again in HSE06. At each charge DFT relaxed starting structures about the site. Where a first round of those gave a form of the wanted sort, with an even number of electrons, a learned potential proposed more. The lowest form of that sort was taken, which needn't be the lowest in the cell. Where hops were searched, it then settled, step by step, into any lower minimum that it reaches with its charge kept, either over less than 0.2 eV or, if that minimum is no hop away, by a way no higher than its lowest hop. The film wasn't annealed about it. At −1 it's the ion N³⁻ at the chosen O's site, or within 2.5 Å of it. At 0 that N has one hole, and at +1 it's bonded to a neighbouring O, wherever the two then lie. A lone N with two holes, or one that is bonded to several O, wasn't searched. A single hole counts as trapped if two atoms have at least 0.45 of its spin in r²SCAN, by Hirshfeld's moments. r²SCAN tends to spread a hole, and to distort the film too little about it. It may find none where a hybrid would, and the hybrids' single points may bind one too weakly. That, or a missed form, would make the correlation energy U too low. A formation energy has the Fermi level at the same method's conduction edge, counts N from ½N₂ and O from ½O₂ at rest, and has Kumagai and Oba's correction for a charge's images. A level (q/q′) is the Fermi level at which those charges' lowest forms tie. Unless they say otherwise, levels are counted from the same method's conduction edge in the perfect cell, with its atoms at rest, so a positive one is in the band. The valence edge is that cell's highest filled level, and a level under it means that the holes would rather be in the band. Two charges' forms may lie at different places, and what is calculated from both then includes the energy of that move. The edges are from a 2×2×2 mesh through Γ. Electrons that spread over more than a quarter of the atoms are the band's, and give no value. Atoms' charges and spins, lengths and harmonic wavenumbers are r²SCAN's, the last with all but the defect's own atoms held. A free energy adds the ideal gases, those atoms' modes and an O₂'s spin states, less the chosen O's three modes for each O of the film that those atoms include or replace, and no other change in the film's vibrations or edges. To see whether the glass itself had relaxed, each of r²SCAN's forms was undone and relaxed, which can miss a gain. A form one hop away wasn't, and may include one. It's the end of a hop that was recorded, and others may end lower. In, Ga and Zn count as bonded to O, F or N within 2.65, 2.35 and 2.5 Å, and to Cl within 0.35 more. Two anions are bonded within 2.1 Å, or 2.3 with Cl. A metal's count of O leaves out an added O₂. Its bond to O is broken or made if it passes that length by 0.15 Å on both sides. Coordinates are in Å from the middle of the defect's anions, or from the O that has most of a lone hole, as are a form's distances to the chosen site and to other forms. The film's change leaves out any atom that is added or taken out, with its bonds.", "film's_making": "The film is modelled by 8 cubic, periodic and stoichiometric cells of 174 atoms, with no surface and no hydrogen of their own. A learned potential cooled each from a melt, at 10 K/ps from 1,900 to 700 K, at no pressure. r²SCAN relaxed the cells to zero pressure, though a cube keeps a shear stress of about 1 GPa, and aged them: it put a vacancy (neutral, and +2) or a proton at each O, or a hydride beside each metal atom, relaxed, undid that and relaxed again, and kept any form that was over 0.04 eV lower with no O–O or metal–metal bond. A wider search can still find lower ones. A sputtered or ALD film isn't made so, and its structure may differ.", "known_errors": "At 30 sites of ten such defects in three compositions, r²SCAN's search was repeated with up to twice the starts and other random shakes. Of their 55 forms, 51 kept their energy within 0.05 eV. The other four differed by 0.3 to 0.5 eV (20 to 35% of r²SCAN's mean gap), two each way, so a search can miss a lower form. In cells four times as large, relaxed again in r²SCAN at the lower cutoff and with no new search, 55 formation energies moved by 0.13 eV, and 39 levels by 0.12 (root mean squares; both about 9% of that gap). Those of charged added O, of two holes and of two trapped electrons moved by up to 0.5. At the same structures, 16 r²SCAN levels differed in VASP by 0.04 eV, and 47 formation energies by 0.08 (root mean squares; 3 and 6% of that gap). From each method's conduction edge, 27 two-electron levels of added O, and of N, F or Cl in an O's place, lay on average 0.60 eV higher in r²SCAN than in the RPA with G₀W₀'s edge, and 0.42 higher in HSE06 (20 and 14% of G₀W₀'s gap). DD-PBE0's and HISS's differed from the RPA's by 2 and 4% of it (root mean squares).", "lab_check": "No energy or level of this defect in an amorphous film was compared with a measurement, so those and their trends with composition are unchecked. In crystals, the enthalpies of making Zn₃N₂, GaN and InN from their metals' oxides and N₂, with O₂ given off, were compared with measured ones, at 298 K and with r²SCAN's harmonic modes. HSE06's were 8% too low (0.39 eV for each N; a root mean square), which misses our bar of 0.2 eV, DD-PBE0's 8%, r²SCAN's 6% and HISS's 3%. HSE06's changes between metals were off by 22% of the measured changes, within our bar of 50%. In crystalline ZnO, the (0/−1) level's depth under the conduction edge was compared with a measured optical threshold. HSE06's was 45% too shallow (0.95 eV), which misses our bar of 0.3 eV, r²SCAN's 72%, DD-PBE0's 30% and HISS's 27%, though a threshold can overstate a level's depth. There HSE06 puts most of the neutral form's hole on N, as is observed. The level's change between oxides is unchecked. HSE06's gap of amorphous InGaZnO₄ is 21% under measured ones, and DD-PBE0's and HISS's are 8 to 9% over.", "cell": {"atoms": "Ga60 Zn12 O102", "side_Å": 12.86, "film's_density_g/cm³": 5.2}, "site": "cell 7, site 167 (Ga2Zn), an O that was chosen at random, apart from its cell's others", "that_O_in_the_perfect_film": {"its_metals_(and_how_many_O_each_has)": "Ga at 1.80 Å (4 O), Ga at 1.83 Å (4 O), Zn at 2.03 Å (5 O)", "Bader_charge_e": -1.33, "electron's_potential_energy_over_the_mean_at_O_eV": 0.37, "atoms_within_3.5_Å_of_it_xyz": "O 0.00 0.00 0.00; Ga -1.77 -0.33 -0.07; Ga 1.05 -1.37 0.60; Zn 1.12 1.54 0.70; O 2.35 -0.19 1.14; O 1.11 2.15 -1.22; Ga 1.56 0.64 -2.16; O -2.40 1.37 -0.16; O 1.31 -2.31 -0.95; O -1.83 -1.53 -1.54; O 0.14 -2.03 2.09; O 0.07 1.55 2.48; O 0.36 -0.58 -2.91; O -2.61 -1.23 1.29; Ga -0.19 -2.34 -2.16; Zn -2.05 2.18 -1.81"}, "cell's_gap_eV": {"r²SCAN": 2.26, "HSE06": 3.5, "DD-PBE0": 4.81, "HISS": 4.45, "HSE06, relaxed": 3.53}, "calculated_static_permittivity_in_the_correction": 11.0, "charges": [{"charge": "+1", "starting_structures": "33", "it_is": "N bonded to an O", "bonds": ["O–N at 1.520 Å"], "its_anions": [{"atom": "O", "its_metals_(and_how_many_O_each_has)": "Ga at 1.89 Å (4 O), Zn at 2.20 Å (4 O)", "Bader_charge_e": -0.91}, {"atom": "N", "its_metals_(and_how_many_O_each_has)": "Ga at 1.90 Å (3 O), Ga at 1.92 Å (3 O), Zn at 2.08 Å (4 O)", "Bader_charge_e": -0.94}], "from_the_chosen_site_Å": 0.92, "film's_change": {"furthest_move": "O by 1.54 Å", "move_over_0.5_Å": "3 O and 1 Zn", "bonds_broken": "2 Ga–O and 1 Zn–O", "bonds_made": "1 Ga–O and 1 Zn–O"}, "atoms_within_3.5_Å_xyz": "O 0.03 0.02 -0.76; N -0.03 -0.02 0.76; Ga -1.87 -0.47 0.94; Ga 1.78 0.64 -1.15; Ga 1.04 -1.46 1.45; Zn -1.56 1.51 -1.11; Zn 1.18 1.44 1.59; O -1.88 -1.75 -0.53; Ga -0.27 -2.49 -1.11; O 1.60 2.22 -0.25; O 1.30 -2.43 -0.11; O -2.49 1.18 0.54; O 2.37 -0.36 2.04; O 3.26 -0.25 -0.67", "its_own_atoms'_wavenumbers_cm⁻¹": [816, 731, 562, 540, 337, 284], "highest_filled_Kohn–Sham_level,_where_it's_over_the_valence_edge_and_lies_at_the_defect,_from_the_conduction_edge_eV": {"HSE06": -3.29, "DD-PBE0": -4.58, "HISS": -4.24, "HSE06, relaxed": -3.21}, "formation_energy_eV": {"r²SCAN": 6.14, "HSE06": 6.32, "DD-PBE0": 6.94, "HISS": 6.98, "HSE06, relaxed": 6.33}, "of_which_the_images'_correction_in_r²SCAN_eV": 0.12, "to_add_for_a_free_energy_eV": {"against": "1 bar of N₂ and 0.2 bar of O₂"}}, {"charge": "0", "starting_structures": "8, of which 1 shared their charge with a band, or had no bond to hold it", "its_anions": [{"atom": "N", "its_metals_(and_how_many_O_each_has)": "Ga at 1.85 Å (3 O), Ga at 1.88 Å (3 O), Zn at 2.00 Å (4 O)", "Bader_charge_e": -1.19, "spin": 0.75}], "atoms_with_at_least_0.1_of_the_hole's_spin": [{"atom": "N", "its_metals_(and_how_many_O_each_has)": "Ga at 1.85 Å (3 O), Ga at 1.88 Å (3 O), Zn at 2.00 Å (4 O)", "Bader_charge_e": -1.19, "spin": 0.75, "is_the_defect's_own_atom": true}], "from_the_chosen_site_Å": 0.15, "film's_change": {"furthest_move": "O by 0.11 Å"}, "atoms_within_3.5_Å_xyz": "N 0.00 0.00 0.00; Ga -1.80 -0.40 -0.16; Ga 1.10 -1.43 0.51; Zn 1.21 1.49 0.55; O 2.43 -0.29 1.05; O 0.13 1.47 2.36; O -2.46 1.29 -0.32; O 1.26 2.11 -1.39; O -1.78 -1.59 -1.66; O 1.36 -2.35 -1.07; O 0.20 -2.13 2.01; Ga 1.68 0.60 -2.33; O 0.41 -0.60 -2.99; O -2.60 -1.31 1.21; Ga -0.14 -2.40 -2.26; Zn -2.00 2.09 -1.93", "formation_energy_eV": {"r²SCAN": 4.84, "HSE06": 4.92, "DD-PBE0": 4.93, "HISS": 4.99, "HSE06, relaxed": 4.92}}, {"charge": "−1", "starting_structures": "25", "it_is": "a nitride ion", "its_anions": [{"atom": "N", "its_metals_(and_how_many_O_each_has)": "Ga at 1.84 Å (3 O), Ga at 1.87 Å (3 O), Zn at 1.95 Å (3 O), Ga at 2.03 Å (4 O)", "Bader_charge_e": -1.63}], "from_the_chosen_site_Å": 0.33, "film's_change": {"furthest_move": "Ga by 0.38 Å", "bonds_broken": "1 Zn–O"}, "atoms_within_3.5_Å_xyz": "N 0.00 0.00 0.00; Ga -1.79 -0.41 0.09; Ga 0.88 -1.45 0.77; Zn 0.72 1.57 0.90; Ga 1.11 0.42 -1.65; O 1.05 2.19 -1.03; O 2.24 -0.56 1.57; O 1.09 -2.54 -0.73; O 0.13 -0.78 -2.75; O -2.62 1.24 0.04; O -2.05 -1.68 -1.33; O -0.21 1.45 2.74; O -0.09 -2.13 2.27; O 2.84 -0.16 -1.35; Ga -0.40 -2.49 -1.96; O -2.76 -1.32 1.40; Zn -2.28 2.08 -1.59", "its_own_atoms'_wavenumbers_cm⁻¹": [747, 665, 513], "highest_filled_Kohn–Sham_level,_where_it's_over_the_valence_edge_and_lies_at_the_defect,_from_the_conduction_edge_eV": {"r²SCAN": -1.37, "HSE06": -2.45, "DD-PBE0": -3.71, "HISS": -3.29, "HSE06, relaxed": -2.47}, "formation_energy_eV": {"r²SCAN": 3.65, "HSE06": 3.41, "DD-PBE0": 2.93, "HISS": 3.27, "HSE06, relaxed": 3.38}, "of_which_the_images'_correction_in_r²SCAN_eV": 0.13, "to_add_for_a_free_energy_eV": {"against": "1 bar of N₂ and 0.2 bar of O₂", "100 °C": -0.04}}], "between_the_charges'_forms_in_r²SCAN_Å": {"+1 and 0": 1.0, "+1 and −1": 0.7, "0 and −1": 0.4}, "levels_from_the_conduction_edge_eV": {"(+1/−1)": {"r²SCAN": -1.24, "HSE06": -1.46, "DD-PBE0": -2.01, "HISS": -1.86, "HSE06, relaxed": -1.48}, "(+1/0)": {"r²SCAN": -1.3, "HSE06": -1.4, "DD-PBE0": -2.01, "HISS": -1.99, "HSE06, relaxed": -1.41}, "(0/−1)": {"r²SCAN": -1.19, "HSE06": -1.52, "DD-PBE0": -2.0, "HISS": -1.73, "HSE06, relaxed": -1.54}}, "those_levels_over_the_valence_edge_eV": {"(+1/−1)": {"r²SCAN": 1.01, "HSE06": 2.04, "DD-PBE0": 2.8, "HISS": 2.59, "HSE06, relaxed": 2.05}, "(+1/0)": {"r²SCAN": 0.96, "HSE06": 2.1, "DD-PBE0": 2.8, "HISS": 2.46, "HSE06, relaxed": 2.11}, "(0/−1)": {"r²SCAN": 1.07, "HSE06": 1.98, "DD-PBE0": 2.81, "HISS": 2.72, "HSE06, relaxed": 1.99}}, "correlation_energy_U,_the_second_electron's_level_less_the_first's_eV": {"r²SCAN": 0.11, "HSE06": -0.12, "DD-PBE0": 0.01, "HISS": 0.26, "HSE06, relaxed": -0.13}, "stablest_of_these_charges_at_the_conduction_edge,_before_any_hop": {"r²SCAN": "−1", "HSE06": "−1", "DD-PBE0": "−1", "HISS": "−1", "HSE06, relaxed": "−1"}, "those_methods_agree_on_it": true, "formation_energy_of_this_site's_bare_vacancy,_before_any_settling_elsewhere,_by_charge_eV": {"+2": {"r²SCAN": 4.56, "HSE06": 4.92, "DD-PBE0": 6.12, "HISS": 6.07, "HSE06, relaxed": 4.97}, "0": {"r²SCAN": 3.18, "HSE06": 3.02, "DD-PBE0": 3.15, "HISS": 3.43, "HSE06, relaxed": 3.02}}, "energy_of_filling_it_from_½N₂,_with_electrons_at_the_conduction_edge_eV": {"from charge 0 to −1": {"r²SCAN": 0.47, "HSE06": 0.39, "DD-PBE0": -0.22, "HISS": -0.17, "HSE06, relaxed": 0.36}, "from charge +2 to −1": {"r²SCAN": -0.91, "HSE06": -1.51, "DD-PBE0": -3.19, "HISS": -2.8, "HSE06, relaxed": -1.59}}, "note_on_the_runs": "A run of rough relaxations has up to four, with the time of all and the steps of the longest.", "run_times": ["rough r²SCAN relaxations of a search, in our DFT code, 34 runs (174 atoms): 52 to 2,686 s each on 4 vCPUs (AMD EPYC, Intel Xeon).", "relaxations with a learned potential, and not DFT, 2 runs (174 atoms): 5 to 6 s each on one shared H100.", "r²SCAN relaxation and single point, in our DFT code, 4 runs (174 atoms): 268 to 355 s each on 8 vCPUs (AMD EPYC, Intel Xeon).", "single points in HSE06, DD-PBE0, HISS, with the search for lower states, in our DFT code, 4 runs (174 atoms): 39 to 94 s each on one H100.", "HSE06 relaxation and single point, in our DFT code, 4 runs (174 atoms): 22 to 44 s each on one H100.", "r²SCAN force constants by finite differences, in our DFT code, 3 runs (174 atoms): 203 to 1,248 s each on 8 vCPUs (AMD EPYC, Intel Xeon).", "the molecule N₂ in each method, with its modes, in our DFT code (2 atoms): 217 s on 8 vCPUs (AMD EPYC).", "the molecule O₂ in each method, in our DFT code (2 atoms): 44 s on one H200.", "single points in r²SCAN, HSE06, DD-PBE0, HISS, with the search for lower states, in our DFT code (174 atoms): 127 s on one H100.", "single points in HSE06, with the search for lower states, in our DFT code (174 atoms): 41 s on one H100."]}